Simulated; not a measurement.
{"formula": "Ce3Pd5Si", "space_group": "Imma", "property": "a calculation that gave no result", "of": {"calculation": "magnetocrystalline anisotropy", "settings": {"functional": "r2SCAN", "self-consistent": false}}, "method": {"name": "magnetocrystalline anisotropy, for the crystal as relaxed in r²SCAN", "program": "dft"}, "notes": ["The remaining notes are on the crystal's structure and ground state.", "r²SCAN leaves the 4f electron of trivalent Ce at the Fermi level, which can make an insulator a metal. A partly filled 4f shell has several states in r²SCAN, and a calculation can end in one that is up to 0.1 eV per atom above the lowest.", "r²SCAN can give a metal moments that are too large, or that the real one lacks, and can choose the wrong order."], "caution": "The crystal's structure or ground state is in some doubt; see the notes after the results.", "structure": {"cell": {"a": 7.351, "b": 13.103, "c": 7.594}, "sites": [["Ce", "4e", 0, 0.25, 0.6281], ["Ce", "8h", 0, 0.0495, 0.272], ["Pd", "4c", 0.25, 0.25, 0.25], ["Pd", "16j", 0.1993, 0.1059, 0.9379], ["Si", "4e", 0, 0.25, 0.0339]], "relaxed_in": "r²SCAN", "starting_structure": "a measured one from the Crystallography Open Database"}, "ground_state": {"method": "r²SCAN", "program": "dft", "energy_above_hull_meV_per_atom": 0, "magnetic_order": "ferromagnetic", "kind_of_order_is_decided_in_this_method": false}, "notes_on_the_results": {"notes": ["The anisotropy is not settled, since the spins' response to spin–orbit coupling could not be solved.", "The remaining notes are on the crystal's structure and ground state.", "The magnetic order is undecided, since an order that lay near or below parallel spins in rougher runs has no final run on this structure."]}, "run_times": {"this_calculation": ["r²SCAN single point with force-theorem magnetic anisotropy, with its SCF unconverged (36 atoms, 60 k-points, spin-polarised): 18 min on 16 vCPUs (AMD EPYC).", "r²SCAN single point with force-theorem magnetic anisotropy, stopped by an error (36 atoms, 60 k-points, spin-polarised): 2.6 h on 32 vCPUs (Intel Xeon).", "Together these used 89 vCPU-hours."]}}